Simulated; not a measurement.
{"material": "amorphous Al₀.₇Sc₀.₃O₁.₅ on monolayer MoTe₂", "family": "amorphous insulators on monolayer channels", "design": {"channel": "MoTe2", "host": "Al", "guest": "Sc", "share": 0.3, "nitrogen": 0}, "what": "one periodic stack of amorphous Al₀.₇Sc₀.₃O₁.₅ and monolayer MoTe₂, with two interfaces", "formula": "Al45Mo12Sc19H8O100Te24", "method": "A stack is periodic, with one perfect trigonal prismatic sheet of 12 formula units between the two faces of a film of the insulator. The film was melted and quenched alone by the learned potential PET-MAD, with every mass set to 25 u, and four hydrogens on each face, which extra anions balance (two H₂O in an oxide). Restraints kept it within 21 Å, the anions apart, and each hydrogen on an anion near its face. That potential, with D3's dispersion, laid the sheet on the film and set the stack's height. Then r²SCAN+rVV10 relaxed its atoms for up to about eight steps at Γ, and r²SCAN at one other k-point lined up the sheet and the film's middle by the potentials at their atoms. The insulator's edges are medians over 6 cells of the glass alone, which PET-MAD quenched and r²SCAN relaxed. They are from PBE0 with 1/ε∞ of exact exchange, in one snapshot of PET-MAD's zero-point and 300 K vibrations. The sheet is cut from the 2H crystal, as r²SCAN+rVV10 relaxes that. Its edges are the free sheet's in HSE06, each moved as spin–orbit coupling moves r²SCAN's. The code is our DFT code, but for the crystal, the spin–orbit shifts and the glass's ε∞, which are VASP's.", "check_against_measurements": {"summary": "This method failed its check, against 20 barriers for holes by photoemission on MoS₂ and WS₂ of one or more layers. A change of insulator was 1.31 eV off (root mean square), where 0.5 was allowed and predicting no change gives 1.28. The values were 1.0 eV off, and the worst, one each of TiO₂ and ZnO, 2.5 eV. Three changes of channel on silica were 0.95 eV off, against 0.57. Six conduction edges by internal photoemission were from 0.4 eV too low to 1.4 eV too high. These figures are from before hydrogen was tethered to the anions in the melt. The channel's gap, which the barrier for electrons subtracts, is unchecked, as are the density, the permittivity and the bonds.", "properties": {}}, "caveats": ["The barriers rest on the dipoles of the film's faces, which the potential and the assumed amount of hydrogen set, and the standard errors leave that out. The potential feels no long-range field, and nothing keeps a film unpolarised. So a stack's barriers are for the film's middle, between faces whose own can differ by 2 eV. An insulator that is grown on a sheet may meet it quite differently, and its screening of the sheet's gap isn't included.", "A stack has a gap if r²SCAN gives it over 0.3 eV at its one k-point. The others are averaged in, and the mean is unsound if they are the majority.", "By our own rule, a cell is partly crystallised if its cations' strongest Bragg peak is over half a perfect crystal's. Glassy ones have 0.15 to 0.4 of it, and some lie between.", "The hybrid's gaps of these glasses can miss those of real films by about 2 eV either way. Silica's is 9.9 eV against a measured 8.9 (Afanas'ev and Stesmans, 2000).", "The quick quench leaves defects in some films, such as molecules of water, or silicon with under four anions."], "this_stack": {"electron_barrier_ev": 1.481, "hole_barrier_ev": 3.923, "r2scan_gap_at_one_k_point_ev": 1.513}, "mean_of_all_stacks": {"electron_barrier_ev": 1.855, "hole_barrier_ev": 3.55, "percent_with_a_gap": 100.0}, "partly_crystallised": false, "strongest_bragg_peak_of_the_cations": 0.188, "closest_pair_across_without_hydrogen": {"atoms": "Te–O", "angstrom": 2.99}, "hydrogens_on_no_anion": 0, "quench_ps": 14.4, "structure_from_learned_potential": {"lattice_angstrom": [[12.271, 0.0, 0.0], [-6.135, 10.627, 0.0], [0.0, 0.0, 27.425]], "sites_fractional": [["Mo", 0.1678, 0.6664, 0.0616], ["Te", 0.8347, 0.3325, 0.996], ["Te", 0.835, 0.3334, 0.1265], ["Mo", 0.3348, 0.0012, 0.0622], ["Te", 0.0021, 0.6652, 0.9951], ["Te", 0.001, 0.6671, 0.1265], ["Mo", 0.1673, 0.1656, 0.0607], ["Te", 0.8342, 0.8331, 0.995], ["Te", 0.8352, 0.8328, 0.1262], ["Mo", 0.3341, 0.5007, 0.0607], ["Te", 0.0018, 0.1667, 0.9951], ["Te", 0.0027, 0.1662, 0.1269], ["Mo", 0.5031, 0.8342, 0.0625], ["Te", 0.1671, 0.5002, 0.9955], ["Te", 0.1681, 0.4997, 0.1267], ["Mo", 0.5014, 0.3329, 0.0608], ["Te", 0.1687, 0.9989, 0.9955], ["Te", 0.1647, 0.9973, 0.126], ["Mo", 0.6678, 0.6664, 0.0608], ["Te", 0.3344, 0.3333, 0.9953], ["Te", 0.3344, 0.3338, 0.1252], ["Mo", 0.836, 0.0007, 0.0612], ["Te", 0.501, 0.6677, 0.9958], ["Te", 0.5013, 0.6654, 0.1267], ["Mo", 0.6671, 0.1666, 0.0616], ["Te", 0.3372, 0.8351, 0.9979], ["Te", 0.3344, 0.8335, 0.1274], ["Mo", 0.8351, 0.5002, 0.0611], ["Te", 0.5005, 0.1654, 0.9958], ["Te", 0.5007, 0.1676, 0.1274], ["Mo", 0.0003, 0.8315, 0.0602], ["Te", 0.6684, 0.4997, 0.9952], ["Te", 0.6677, 0.4997, 0.1262], ["Mo", 0.0022, 0.3327, 0.0613], ["Te", 0.668, 0.9999, 0.9963], ["Te", 0.6699, 0.0015, 0.1272], ["O", 0.2361, 0.8462, 0.7349], ["Al", 0.4133, 0.3688, 0.7374], ["Al", 0.4242, 0.5477, 0.5465], ["O", 0.6589, 0.6298, 0.662], ["O", 0.1466, 0.6895, 0.4905], ["O", 0.9358, 0.8094, 0.3856], ["Al", 0.6897, 0.4423, 0.7717], ["Al", 0.6686, 0.0571, 0.5405], ["O", 0.0131, 0.8369, 0.7467], ["O", 0.4053, 0.818, 0.4677], ["O", 0.4659, 0.2988, 0.3769], ["O", 0.6632, 0.6862, 0.3386], ["Al", 0.8308, 0.7777, 0.3337], ["O", 0.6574, 0.9428, 0.6809], ["Sc", 0.1873, 0.9146, 0.797], ["O", 0.1877, 0.146, 0.506], ["Al", 0.0861, 0.5686, 0.7087], ["Al", 0.3212, 0.1332, 0.5195], ["O", 0.8049, 0.4943, 0.8227], ["O", 0.8667, 0.8032, 0.8255], ["Al", 0.1299, 0.8149, 0.5267], ["O", 0.52, 0.9219, 0.5634], ["Al", 0.8544, 0.1456, 0.7693], ["O", 0.8039, 0.1744, 0.7148], ["Sc", 0.878, 0.9442, 0.4134], ["Al", 0.4953, 0.5469, 0.6708], ["O", 0.2673, 0.8223, 0.5602], ["O", 0.239, 0.4095, 0.6527], ["Al", 0.0481, 0.9879, 0.5155], ["O", 0.1143, 0.681, 0.2969], ["O", 0.2753, 0.1451, 0.2175], ["Al", 0.0174, 0.1243, 0.6064], ["O", 0.141, 0.9528, 0.5579], ["O", 0.2164, 0.6314, 0.6092], ["O", 0.5691, 0.5007, 0.4251], ["O", 0.9094, 0.3451, 0.4191], ["O", 0.0418, 0.4884, 0.8421], ["O", 0.8016, 0.062, 0.4137], ["O", 0.9274, 0.4523, 0.3255], ["O", 0.3771, 0.4366, 0.3374], ["Sc", 0.2554, 0.7399, 0.4186], ["Sc", 0.08, 0.8136, 0.33], ["O", 0.8843, 0.1854, 0.3274], ["O", 0.0402, 0.8494, 0.4822], ["Al", 0.9265, 0.6261, 0.6207], ["O", 0.8869, 0.4669, 0.6242], ["O", 0.2904, 0.3948, 0.5492], ["Al", 0.8942, 0.4282, 0.7961], ["O", 0.9508, 0.1305, 0.6609], ["Al", 0.8541, 0.5965, 0.5272], ["O", 0.2169, 0.1035, 0.4142], ["Al", 0.7821, 0.9252, 0.5593], ["Al", 0.1068, 0.5714, 0.3425], ["O", 0.7639, 0.3616, 0.7482], ["O", 0.909, 0.2871, 0.8022], ["O", 0.0614, 0.6107, 0.4017], ["Sc", 0.0611, 0.4913, 0.4607], ["Al", 0.9849, 0.1134, 0.3302], ["O", 0.1338, 0.2802, 0.8428], ["O", 0.7607, 0.9857, 0.7837], ["Al", 0.1406, 0.1896, 0.4467], ["O", 0.4288, 0.0691, 0.4074], ["Al", 0.7882, 0.7051, 0.7016], ["Al", 0.4138, 0.9187, 0.5173], ["Al", 0.9501, 0.3342, 0.3565], ["O", 0.0924, 0.4725, 0.5346], ["O", 0.5503, 0.0735, 0.5022], ["Al", 0.2803, 0.5694, 0.6495], ["O", 0.0011, 0.6863, 0.5617], ["O", 0.1939, 0.6945, 0.9094], ["O", 0.343, 0.9553, 0.831], ["O", 0.7689, 0.8246, 0.7288], ["O", 0.0759, 0.2904, 0.4745], ["O", 0.8788, 0.9451, 0.3343], ["O", 0.1648, 0.1458, 0.6261], ["O", 0.2569, 0.6345, 0.7077], ["O", 0.5225, 0.6199, 0.4952], ["O", 0.9791, 0.0421, 0.4693], ["O", 0.5059, 0.5113, 0.5901], ["Al", 0.2163, 0.0389, 0.6097], ["Sc", 0.5538, 0.4883, 0.3497], ["O", 0.7935, 0.6554, 0.4828], ["Al", 0.6033, 0.7681, 0.3767], ["O", 0.1961, 0.9142, 0.6468], ["O", 0.4651, 0.6651, 0.4071], ["O", 0.6627, 0.2665, 0.4267], ["O", 0.446, 0.533, 0.7342], ["O", 0.0012, 0.1459, 0.7605], ["O", 0.7667, 0.5966, 0.7465], ["O", 0.7101, 0.7877, 0.4261], ["O", 0.0231, 0.2514, 0.5741], ["Sc", 0.5486, 0.8465, 0.6235], ["Al", 0.8344, 0.5252, 0.3325], ["Sc", 0.9032, 0.3354, 0.5789], ["O", 0.2933, 0.3378, 0.4276], ["Al", 0.1367, 0.3523, 0.5324], ["O", 0.5287, 0.367, 0.7717], ["O", 0.7367, 0.0119, 0.5975], ["O", 0.2717, 0.663, 0.3571], ["O", 0.1691, 0.4363, 0.7668], ["Al", 0.667, 0.6305, 0.5977], ["O", 0.3231, 0.1269, 0.3179], ["O", 0.1132, 0.4285, 0.3536], ["O", 0.0255, 0.4119, 0.6887], ["O", 0.089, 0.6827, 0.6644], ["Sc", 0.3327, 0.3191, 0.6127], ["O", 0.3068, 0.9878, 0.4908], ["O", 0.5824, 0.1555, 0.324], ["Al", 0.441, 0.3465, 0.4359], ["Sc", 0.2588, 0.2383, 0.3566], ["Al", 0.4528, 0.1589, 0.3538], ["O", 0.7846, 0.2235, 0.6279], ["O", 0.064, 0.1702, 0.3863], ["Sc", 0.3374, 0.59, 0.7658], ["O", 0.44, 0.3787, 0.6722], ["O", 0.8877, 0.6794, 0.3094], ["O", 0.9942, 0.5653, 0.7571], ["Al", 0.5311, 0.1629, 0.4575], ["Al", 0.0737, 0.3701, 0.8202], ["Al", 0.1428, 0.6501, 0.85], ["O", 0.6758, 0.4389, 0.3094], ["Al", 0.6536, 0.6429, 0.459], ["Al", 0.2657, 0.9975, 0.427], ["O", 0.2515, 0.2699, 0.7474], ["O", 0.9468, 0.9894, 0.5659], ["O", 0.3897, 0.85, 0.6563], ["Al", 0.2027, 0.0801, 0.2726], ["Al", 0.2415, 0.7914, 0.6264], ["Sc", 0.2976, 0.5165, 0.3804], ["O", 0.3566, 0.165, 0.5822], ["O", 0.3568, 0.6431, 0.5342], ["O", 0.7745, 0.5836, 0.582], ["O", 0.1066, 0.9206, 0.2785], ["O", 0.7475, 0.9866, 0.5075], ["Sc", 0.9268, 0.9415, 0.7736], ["O", 0.4494, 0.2441, 0.4806], ["O", 0.9192, 0.7354, 0.6628], ["O", 0.4825, 0.7975, 0.7484], ["Al", 0.2111, 0.6404, 0.5442], ["O", 0.1172, 0.0368, 0.8039], ["O", 0.1257, 0.1587, 0.2975], ["Al", 0.1458, 0.1906, 0.7962], ["O", 0.1892, 0.8564, 0.3948], ["Al", 0.0867, 0.8141, 0.6943], ["Al", 0.358, 0.8128, 0.7186], ["Al", 0.7875, 0.0924, 0.6579], ["O", 0.7993, 0.2171, 0.5254], ["Sc", 0.7025, 0.071, 0.3603], ["O", 0.2493, 0.5658, 0.4473], ["O", 0.0849, 0.7487, 0.8306], ["Sc", 0.9161, 0.6731, 0.7961], ["Sc", 0.1027, 0.2976, 0.7042], ["Sc", 0.8812, 0.1546, 0.4744], ["Sc", 0.9587, 0.6987, 0.4328], ["Al", 0.802, 0.4035, 0.4333], ["O", 0.6103, 0.8986, 0.3499], ["Al", 0.4144, 0.6748, 0.4698], ["O", 0.6805, 0.7726, 0.5787], ["O", 0.8154, 0.5286, 0.396], ["O", 0.2867, 0.6852, 0.817], ["O", 0.8819, 0.4958, 0.487], ["Sc", 0.8335, 0.3409, 0.6854], ["O", 0.4459, 0.6507, 0.6449], ["Al", 0.6561, 0.8795, 0.7386], ["H", 0.6462, 0.3499, 0.3064], ["H", 0.297, 0.2313, 0.2133], ["H", 0.5629, 0.1276, 0.2906], ["H", 0.0621, 0.6507, 0.2683], ["H", 0.422, 0.0303, 0.8366], ["H", 0.3476, 0.7731, 0.8235], ["H", 0.788, 0.7756, 0.8418], ["H", 0.2302, 0.7843, 0.9116]]}, "structure_after_r2scan": {"lattice_angstrom": [[12.271, 0.0, 0.0], [-6.135, 10.627, 0.0], [0.0, 0.0, 27.425]], "sites_fractional": [["Mo", 0.1324, 0.6465, 0.069], ["Te", 0.8157, 0.3296, 0.0092], ["Te", 0.8155, 0.33, 0.1289], ["Mo", 0.3152, 0.0135, 0.0699], ["Te", 0.982, 0.6611, 0.9999], ["Te", 0.982, 0.6634, 0.1372], ["Mo", 0.1324, 0.1468, 0.0687], ["Te", 0.8147, 0.8295, 0.0086], ["Te", 0.8153, 0.8291, 0.1283], ["Mo", 0.315, 0.5135, 0.0685], ["Te", 0.9822, 0.1635, 0.0005], ["Te", 0.9826, 0.1625, 0.1376], ["Mo", 0.4988, 0.8302, 0.0696], ["Te", 0.1472, 0.4955, 0.0002], ["Te", 0.1487, 0.4966, 0.1375], ["Mo", 0.498, 0.3299, 0.069], ["Te", 0.1491, 0.996, 0.0004], ["Te", 0.1445, 0.9927, 0.1367], ["Mo", 0.6326, 0.6475, 0.0687], ["Te", 0.3153, 0.3301, 0.0088], ["Te", 0.3151, 0.3319, 0.1268], ["Mo", 0.8158, 0.0121, 0.069], ["Te", 0.4818, 0.6641, 0.0003], ["Te", 0.4819, 0.6627, 0.1374], ["Mo", 0.6336, 0.1476, 0.069], ["Te", 0.3167, 0.832, 0.0114], ["Te", 0.3152, 0.8298, 0.1292], ["Mo", 0.8155, 0.5119, 0.069], ["Te", 0.4817, 0.1628, 0.0009], ["Te", 0.4833, 0.1636, 0.1377], ["Mo", 0.9961, 0.8277, 0.0679], ["Te", 0.6489, 0.4963, 0.0006], ["Te", 0.6487, 0.4968, 0.1373], ["Mo", 0.9977, 0.3294, 0.0694], ["Te", 0.649, 0.9964, 0.0008], ["Te", 0.6498, 0.9973, 0.1375], ["O", 0.2346, 0.8412, 0.7329], ["Al", 0.4149, 0.368, 0.7358], ["Al", 0.4272, 0.5486, 0.5444], ["O", 0.6609, 0.6279, 0.6606], ["O", 0.1518, 0.6914, 0.4881], ["O", 0.9412, 0.8111, 0.3835], ["Al", 0.6928, 0.4426, 0.7706], ["Al", 0.6708, 0.0575, 0.5398], ["O", 0.0141, 0.8351, 0.7451], ["O", 0.41, 0.8201, 0.4657], ["O", 0.4703, 0.2994, 0.3769], ["O", 0.6695, 0.6844, 0.3372], ["Al", 0.8368, 0.7786, 0.3312], ["O", 0.661, 0.9419, 0.6795], ["Sc", 0.1893, 0.9137, 0.7953], ["O", 0.1886, 0.1459, 0.5047], ["Al", 0.0886, 0.5682, 0.707], ["Al", 0.3207, 0.1309, 0.5185], ["O", 0.808, 0.4944, 0.8213], ["O", 0.8697, 0.8035, 0.8245], ["Al", 0.1353, 0.8173, 0.5245], ["O", 0.5222, 0.9205, 0.5619], ["Al", 0.857, 0.1464, 0.7676], ["O", 0.8057, 0.1744, 0.7133], ["Sc", 0.8839, 0.9461, 0.4104], ["Al", 0.4975, 0.5472, 0.6701], ["O", 0.2706, 0.8224, 0.5586], ["O", 0.2421, 0.41, 0.6514], ["Al", 0.0498, 0.9875, 0.5139], ["O", 0.1212, 0.6824, 0.2941], ["O", 0.296, 0.1585, 0.2194], ["Al", 0.0198, 0.1247, 0.605], ["O", 0.1452, 0.9547, 0.5561], ["O", 0.2193, 0.631, 0.6072], ["O", 0.5718, 0.5016, 0.4245], ["O", 0.9122, 0.349, 0.4158], ["O", 0.0448, 0.4907, 0.8393], ["O", 0.8043, 0.0624, 0.4112], ["O", 0.9329, 0.4542, 0.3226], ["O", 0.3835, 0.437, 0.3367], ["Sc", 0.2605, 0.7419, 0.4161], ["Sc", 0.0876, 0.8153, 0.3276], ["O", 0.8926, 0.1863, 0.3245], ["O", 0.0408, 0.8479, 0.4808], ["Al", 0.9309, 0.6263, 0.619], ["O", 0.8898, 0.4668, 0.6224], ["O", 0.2926, 0.3959, 0.5475], ["Al", 0.8987, 0.43, 0.7948], ["O", 0.9527, 0.1296, 0.6594], ["Al", 0.8594, 0.6006, 0.5252], ["O", 0.2202, 0.1034, 0.4136], ["Al", 0.7834, 0.9248, 0.5578], ["Al", 0.1107, 0.5722, 0.3397], ["O", 0.7668, 0.3618, 0.747], ["O", 0.9119, 0.2878, 0.8005], ["O", 0.0661, 0.6136, 0.3989], ["Sc", 0.0648, 0.4933, 0.4576], ["Al", 0.9928, 0.1146, 0.3276], ["O", 0.1352, 0.2793, 0.8409], ["O", 0.7647, 0.9863, 0.7817], ["Al", 0.1434, 0.1895, 0.4452], ["O", 0.435, 0.0726, 0.4075], ["Al", 0.7909, 0.7042, 0.7001], ["Al", 0.417, 0.9189, 0.5158], ["Al", 0.9539, 0.3348, 0.3535], ["O", 0.0943, 0.4729, 0.5318], ["O", 0.5524, 0.0754, 0.5022], ["Al", 0.2831, 0.5695, 0.6479], ["O", 0.0064, 0.6872, 0.5598], ["O", 0.1943, 0.6791, 0.9102], ["O", 0.3504, 0.9568, 0.8245], ["O", 0.7724, 0.8242, 0.727], ["O", 0.0766, 0.2886, 0.4727], ["O", 0.8841, 0.9462, 0.3315], ["O", 0.1672, 0.1465, 0.6245], ["O", 0.2592, 0.6334, 0.706], ["O", 0.5269, 0.6238, 0.4937], ["O", 0.9804, 0.0409, 0.4675], ["O", 0.5091, 0.5113, 0.5876], ["Al", 0.2184, 0.0389, 0.6088], ["Sc", 0.5594, 0.4873, 0.3488], ["O", 0.7961, 0.6568, 0.4809], ["Al", 0.6081, 0.7659, 0.3742], ["O", 0.1975, 0.913, 0.6453], ["O", 0.4691, 0.666, 0.4052], ["O", 0.6652, 0.2742, 0.4278], ["O", 0.4464, 0.5319, 0.733], ["O", 0.0038, 0.1463, 0.7588], ["O", 0.7701, 0.5968, 0.7452], ["O", 0.7149, 0.7891, 0.4238], ["O", 0.0275, 0.253, 0.573], ["Sc", 0.5507, 0.846, 0.6223], ["Al", 0.8393, 0.5264, 0.3285], ["Sc", 0.9066, 0.3351, 0.578], ["O", 0.2959, 0.337, 0.4263], ["Al", 0.1385, 0.3523, 0.5303], ["O", 0.5318, 0.3671, 0.7693], ["O", 0.7391, 0.0126, 0.596], ["O", 0.2756, 0.6638, 0.3549], ["O", 0.1713, 0.4367, 0.7653], ["Al", 0.6699, 0.6301, 0.5964], ["O", 0.3326, 0.1265, 0.3182], ["O", 0.1172, 0.4297, 0.3522], ["O", 0.028, 0.4113, 0.687], ["O", 0.0909, 0.681, 0.6622], ["Sc", 0.3356, 0.3203, 0.6108], ["O", 0.307, 0.9852, 0.4894], ["O", 0.5905, 0.1475, 0.3261], ["Al", 0.4443, 0.3476, 0.4356], ["Sc", 0.2654, 0.2371, 0.3558], ["Al", 0.4648, 0.1625, 0.3535], ["O", 0.7877, 0.2232, 0.6266], ["O", 0.0667, 0.1677, 0.3848], ["Sc", 0.3389, 0.5906, 0.7653], ["O", 0.4424, 0.3792, 0.6704], ["O", 0.895, 0.6822, 0.3067], ["O", 0.9959, 0.5658, 0.7545], ["Al", 0.5353, 0.1661, 0.4575], ["Al", 0.0763, 0.371, 0.8194], ["Al", 0.1467, 0.6517, 0.8503], ["O", 0.6788, 0.4396, 0.3073], ["Al", 0.6569, 0.6451, 0.4572], ["Al", 0.2719, 0.9995, 0.4251], ["O", 0.2528, 0.2693, 0.7453], ["O", 0.9488, 0.9907, 0.564], ["O", 0.3915, 0.8488, 0.655], ["Al", 0.2155, 0.0841, 0.2718], ["Al", 0.2437, 0.7911, 0.6249], ["Sc", 0.3021, 0.5178, 0.3779], ["O", 0.3584, 0.1646, 0.581], ["O", 0.3581, 0.6424, 0.5317], ["O", 0.779, 0.5853, 0.58], ["O", 0.1166, 0.9245, 0.277], ["O", 0.7482, 0.9861, 0.5061], ["Sc", 0.9277, 0.9411, 0.7729], ["O", 0.4497, 0.2434, 0.4802], ["O", 0.9213, 0.734, 0.6612], ["O", 0.4846, 0.7967, 0.7465], ["Al", 0.2131, 0.6405, 0.5422], ["O", 0.1184, 0.0357, 0.8019], ["O", 0.1358, 0.1599, 0.2969], ["Al", 0.1482, 0.1902, 0.7946], ["O", 0.1966, 0.8594, 0.3924], ["Al", 0.0881, 0.8116, 0.693], ["Al", 0.3598, 0.8118, 0.7174], ["Al", 0.7898, 0.0918, 0.6567], ["O", 0.8027, 0.2173, 0.5241], ["Sc", 0.7097, 0.066, 0.3549], ["O", 0.2532, 0.5669, 0.4448], ["O", 0.0875, 0.7487, 0.83], ["Sc", 0.9183, 0.6731, 0.7956], ["Sc", 0.106, 0.2986, 0.7032], ["Sc", 0.8816, 0.152, 0.4729], ["Sc", 0.9605, 0.6985, 0.4308], ["Al", 0.806, 0.4086, 0.4302], ["O", 0.6152, 0.8938, 0.3456], ["Al", 0.4187, 0.6766, 0.4677], ["O", 0.6834, 0.7729, 0.5782], ["O", 0.8174, 0.5312, 0.3918], ["O", 0.2883, 0.689, 0.8147], ["O", 0.8892, 0.5045, 0.4828], ["Sc", 0.8353, 0.3411, 0.6842], ["O", 0.4487, 0.6503, 0.6432], ["Al", 0.6589, 0.8786, 0.7374], ["H", 0.6546, 0.3817, 0.2804], ["H", 0.2993, 0.2367, 0.2117], ["H", 0.5809, 0.1338, 0.2913], ["H", 0.0763, 0.6555, 0.2636], ["H", 0.4224, 0.0268, 0.839], ["H", 0.3488, 0.7774, 0.8208], ["H", 0.8488, 0.8079, 0.8579], ["H", 0.2413, 0.7653, 0.9206]]}, "definitions": "The barrier for holes is the channel's valence edge less the insulator's, and that for electrons is the insulator's conduction edge less the channel's. By our own rule, the glass's valence edge passes over one filled level for every 20 anions, which in oxides usually puts it 0.2 to 0.7 eV under the highest, and with nitrogen can put it further. Its conduction edge passes over up to as many empty levels that are spread over fewer than ten atoms.", "run_times": ["r²SCAN and HSE06 on the channel in our DFT code, 2 runs (3 to 12 atoms): 17 to 235 s each on 16 vCPUs (AMD EPYC, Intel Xeon).", "melt, quench and vibrations of the glass with PET-MAD, 6 runs (115 atoms): 1,125 to 2,298 s each on 4 vCPUs (AMD EPYC, Intel Xeon).", "r²SCAN relaxation of the glass in our DFT code, 6 runs (115 atoms): 76 to 217 s each on 16 vCPUs (AMD EPYC, Intel Xeon).", "levels of the glass in our DFT code, once with HSE06 and twice with dielectric-dependent PBE0, 6 runs (115 atoms): 185 to 466 s each on 16 vCPUs (AMD EPYC, Intel Xeon).", "melt and quench of the film with PET-MAD, 16 runs (172 atoms): 2,615 to 3,579 s each on 4 vCPUs (AMD EPYC).", "relaxation of the sheet on the film with PET-MAD and D3, 16 runs (208 atoms): 387 to 1,013 s each on 4 vCPUs (AMD EPYC, Intel Xeon).", "r²SCAN+rVV10 relaxation of the stack in our DFT code, 16 runs (208 atoms): 104 to 449 s each on 16 vCPUs (AMD EPYC, Intel Xeon)."]}